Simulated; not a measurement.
{"formula": "NiPt6Ge", "space_group": "Fmmm", "property": "plasma frequency and Fermi velocity", "method": {"name": "r²SCAN", "program": "The DFT code and BoltzTraP2 26.3.1", "known_error": "In our tests on 28 metals, its plasma frequencies missed the measured ones by 13% in the median and were mostly too high, most of all in the magnets Fe and FeSn, at 1.7 and 2.6 times the measured."}, "notes": ["BoltzTraP2 interpolated the bands from 5704 irreducible k-points. The sums over the Fermi surface are at 300 K, without spin–orbit coupling. The plasma frequency is Drude's, unscreened. All electrons are taken to have one mean free path λ, which isn't calculated. Correlations that make electrons heavier are left out.", "These are the figures of the magnetic order that is given, and can change much with that order.", "The remaining notes are on the crystal's structure and ground state.", "r²SCAN can give a metal moments that are too large, or that the real one lacks, and can choose the wrong order."], "structure": {"cell": {"a": 5.457, "b": 6.671, "c": 12.958}, "sites": [["Ni", "4a", 0, 0, 0], ["Pt", "8i", 0, 0, 0.2469], ["Pt", "16j", 0.25, 0.25, 0.113], ["Ge", "4b", 0, 0, 0.5]], "relaxed_in": "r²SCAN", "starting_structure": "a calculated one from the Alexandria database"}, "values": {"plasma_frequency_eV": 4.87, "rms_fermi_velocity_1e5_m_per_s": 4.22, "resistivity_times_mean_free_path_1e-16_ohm_m2": 9.96, "lowest_plasma_frequency_eV": 4.13, "highest_plasma_frequency_eV": 5.89, "resistivity_times_mean_free_path_along_best_axis_1e-16_ohm_m2": 7.1, "resistivity_times_mean_free_path_along_worst_axis_1e-16_ohm_m2": 13.5, "spin_polarisation_of_current_percent": 8}, "ground_state": {"method": "r²SCAN", "program": "dft", "energy_above_hull_meV_per_atom": 77, "magnetic_order": "ferromagnetic"}, "notes_on_the_results": {"notes": ["The plasma frequency is 5.89 eV along a, 4.40 along b and 4.13 along c, with a root mean square of 4.87.", "The resistivity times λ is 7.10 × 10⁻¹⁶ Ω m² along a, 11.5 along b and 13.5 along c, with a harmonic mean of 9.96.", "The mean plasma frequency is 3.58 eV for the majority spin and 3.30 eV for the minority spin, which add in squares. In these sums the two spins have 0.31 and 0.44 states per eV and atom, with root-mean-square velocities of 4.84 and 3.73 × 10⁵ m/s. With one relaxation time, the current's spin polarisation is 8%, in favour of the majority spin."]}, "run_times": {"this_property": ["r²SCAN single point with band energies, 22 runs (8 atoms, 768 k-points, spin-polarised): from 18 s (bands at 129 k-points) to 61 s (bands at 570 k-points) on 16 vCPUs, summing to 13 min.", "BoltzTraP2, band interpolation and Boltzmann transport, 4 runs (8 atoms, 16 bands): from 10 s (129 irreducible k-points) to 35 s (2,032 irreducible k-points) on 4 vCPUs (Intel Xeon), summing to 73 s.", "BoltzTraP2, band interpolation and Boltzmann transport (8 atoms, 16 bands, 5,704 irreducible k-points): 3.8 min on 32 vCPUs (AMD EPYC).", "Together these used 5.6 vCPU-hours."]}}